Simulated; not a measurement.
{"formula": "RbSbB2O6", "space_group": "Cc", "property": "infrared spectrum", "method": {"name": "r²SCAN, from the harmonic vibrations at Γ and the Born charges", "program": "dft", "known_error": "In our tests of r²SCAN on 200 measured infrared and Raman lines of 41 crystals, half of the frequencies were within 1.6% and nine in ten within 7%, soft ones worst, but no intensity was compared with a measurement."}, "notes": ["By symmetry, the optical modes are 28A′ + 29A″, seen in both Raman and infrared spectra.", "Only a few kinds of bond are examined in naming a mode's motion, so it may also stretch others.", "The lines are at their harmonic, transverse frequencies. Stability away from Γ wasn't calculated. Intensities are areas, averaged over directions and for a mole of the formula as it's written. A relative one has the largest as 100. Brackets give the direction of the field that is absorbed. Only the main shares of the kinetic energy are given.", "The values leave out spin–orbit coupling.", "The remaining notes are on the crystal's structure and ground state.", "The gap in r²SCAN is typically 20 to 30% too narrow, by our tests."], "caution": "The crystal's structure or ground state is in some doubt; see the notes after the results.", "structure": {"cell": {"a": 11.761, "b": 7.181, "c": 7.447, "beta": 125.39}, "sites": [["Rb", "4a", 0, 0.0218, 0], ["Sb", "4a", 0.0923, 0.4862, 0.8337], ["B", "4a", 0.2928, 0.1333, 0.0046], ["B", "4a", 0.3253, 0.2067, 0.5923], ["O", "4a", 0.0939, 0.4187, 0.089], ["O", "4a", 0.1935, 0.2568, 0.8624], ["O", "4a", 0.2463, 0.0513, 0.4768], ["O", "4a", 0.2699, 0.3804, 0.5375], ["O", "4a", 0.4272, 0.1828, 0.154], ["O", "4a", 0.4633, 0.1971, 0.764]], "relaxed_in": "r²SCAN", "starting_structure": "a measured one from the Crystallography Open Database"}, "values": {"infrared_active_lines": 57, "strongest_line_cm-1": 1349, "its_intensity_km_per_mol": 2246, "total_intensity_km_per_mol": 8555, "highest_polar_longitudinal_frequency_cm-1": 1491, "lines": [{"frequency_cm-1": 48, "symmetry": "A″ (∥ b)", "relative_intensity": 0, "raman_active": true, "kinetic_energy": "Rb 67%, O 27%"}, {"frequency_cm-1": 73, "symmetry": "A′ (⊥ b)", "relative_intensity": 0, "raman_active": true, "kinetic_energy": "Rb 71%, O 16%"}, {"frequency_cm-1": 85, "symmetry": "A′ (⊥ b)", "relative_intensity": 0, "raman_active": true, "kinetic_energy": "Rb 66%, O 18%"}, {"frequency_cm-1": 95, "symmetry": "A″ (∥ b)", "relative_intensity": 0, "raman_active": true, "kinetic_energy": "Rb 87%"}, {"frequency_cm-1": 102, "symmetry": "A′ (⊥ b)", "relative_intensity": 0, "raman_active": true, "kinetic_energy": "Rb 69%, O 19%"}, {"frequency_cm-1": 108, "symmetry": "A″ (∥ b)", "relative_intensity": 0, "raman_active": true, "kinetic_energy": "O 63%, Rb 31%"}, {"frequency_cm-1": 122, "symmetry": "A′ (⊥ b)", "relative_intensity": 0, "raman_active": true, "kinetic_energy": "O 59%, Rb 31%"}, {"frequency_cm-1": 125, "symmetry": "A″ (∥ b)", "relative_intensity": 0, "raman_active": true, "kinetic_energy": "Rb 73%"}, {"frequency_cm-1": 127, "symmetry": "A′ (⊥ b)", "relative_intensity": 0, "raman_active": true, "kinetic_energy": "O 70%"}, {"frequency_cm-1": 141, "symmetry": "A″ (∥ b)", "relative_intensity": 0, "raman_active": true, "kinetic_energy": "O 84%", "motion": "bends B₂O₅ groups"}, {"frequency_cm-1": 178, "symmetry": "A″ (∥ b)", "relative_intensity": 0, "raman_active": true, "kinetic_energy": "O 78%", "motion": "turns B₂O₅ groups"}, {"frequency_cm-1": 191, "symmetry": "A′ (⊥ b)", "relative_intensity": 0, "raman_active": true, "kinetic_energy": "O 75%, Sb 16%", "motion": "turns B₂O₅ groups"}, {"frequency_cm-1": 204, "symmetry": "A″ (∥ b)", "relative_intensity": 0, "raman_active": true, "kinetic_energy": "O 79%"}, {"frequency_cm-1": 207, "symmetry": "A″ (∥ b)", "relative_intensity": 0, "raman_active": true, "kinetic_energy": "O 58%, Sb 40%"}, {"frequency_cm-1": 210, "symmetry": "A′ (⊥ b)", "relative_intensity": 1, "raman_active": true, "kinetic_energy": "O 52%, Sb 45%"}, {"frequency_cm-1": 225, "symmetry": "A′ (⊥ b)", "relative_intensity": 7, "raman_active": true, "kinetic_energy": "O 75%, Sb 19%"}, {"frequency_cm-1": 238, "symmetry": "A′ (⊥ b)", "relative_intensity": 5, "raman_active": true, "kinetic_energy": "O 71%, Sb 20%"}, {"frequency_cm-1": 243, "symmetry": "A″ (∥ b)", "relative_intensity": 2, "raman_active": true, "kinetic_energy": "Sb 50%, O 48%"}, {"frequency_cm-1": 259, "symmetry": "A′ (⊥ b)", "relative_intensity": 0, "raman_active": true, "kinetic_energy": "O 96%"}, {"frequency_cm-1": 272, "symmetry": "A″ (∥ b)", "relative_intensity": 0, "raman_active": true, "kinetic_energy": "O 81%"}, {"frequency_cm-1": 279, "symmetry": "A′ (⊥ b)", "relative_intensity": 3, "raman_active": true, "kinetic_energy": "O 88%"}, {"frequency_cm-1": 285, "symmetry": "A″ (∥ b)", "relative_intensity": 0, "raman_active": true, "kinetic_energy": "O 55%, Sb 38%"}, {"frequency_cm-1": 298, "symmetry": "A′ (⊥ b)", "relative_intensity": 14, "raman_active": true, "kinetic_energy": "O 69%, Sb 25%"}, {"frequency_cm-1": 335, "symmetry": "A″ (∥ b)", "relative_intensity": 1, "raman_active": true, "kinetic_energy": "O 87%"}, {"frequency_cm-1": 337, "symmetry": "A″ (∥ b)", "relative_intensity": 0, "raman_active": true, "kinetic_energy": "O 92%"}, {"frequency_cm-1": 341, "symmetry": "A′ (⊥ b)", "relative_intensity": 4, "raman_active": true, "kinetic_energy": "O 81%"}, {"frequency_cm-1": 362, "symmetry": "A″ (∥ b)", "relative_intensity": 3, "raman_active": true, "kinetic_energy": "O 81%, Sb 17%"}, {"frequency_cm-1": 396, "symmetry": "A′ (⊥ b)", "relative_intensity": 0, "raman_active": true, "kinetic_energy": "O 94%"}, {"frequency_cm-1": 414, "symmetry": "A″ (∥ b)", "relative_intensity": 10, "raman_active": true, "kinetic_energy": "O 59%, Sb 40%"}, {"frequency_cm-1": 445, "symmetry": "A′ (⊥ b)", "relative_intensity": 3, "raman_active": true, "kinetic_energy": "O 93%", "motion": "bends B₂O₅ groups"}, {"frequency_cm-1": 446, "symmetry": "A″ (∥ b)", "relative_intensity": 0, "raman_active": true, "kinetic_energy": "O 84%", "motion": "bends B₂O₅ groups"}, {"frequency_cm-1": 509, "symmetry": "A′ (⊥ b)", "relative_intensity": 2, "raman_active": true, "kinetic_energy": "O 75%, B 21%", "motion": "bends B₂O₅ groups"}, {"frequency_cm-1": 516, "symmetry": "A″ (∥ b)", "relative_intensity": 2, "raman_active": true, "kinetic_energy": "O 81%, B 15%", "motion": "bends B₂O₅ groups"}, {"frequency_cm-1": 570, "symmetry": "A″ (∥ b)", "relative_intensity": 3, "raman_active": true, "kinetic_energy": "O 75%, B 19%", "motion": "bends B₂O₅ groups"}, {"frequency_cm-1": 572, "symmetry": "A′ (⊥ b)", "relative_intensity": 6, "raman_active": true, "kinetic_energy": "O 80%", "motion": "bends B₂O₅ groups"}, {"frequency_cm-1": 650, "symmetry": "A″ (∥ b)", "relative_intensity": 5, "raman_active": true, "kinetic_energy": "B 51%, O 49%", "motion": "bends B₂O₅ groups"}, {"frequency_cm-1": 654, "symmetry": "A′ (⊥ b)", "relative_intensity": 3, "raman_active": true, "kinetic_energy": "O 76%, B 20%", "motion": "bends B₂O₅ groups"}, {"frequency_cm-1": 666, "symmetry": "A″ (∥ b)", "relative_intensity": 4, "raman_active": true, "kinetic_energy": "O 52%, B 47%", "motion": "bends B₂O₅ groups"}, {"frequency_cm-1": 680, "symmetry": "A′ (⊥ b)", "relative_intensity": 10, "raman_active": true, "kinetic_energy": "B 74%, O 25%", "motion": "bends B₂O₅ groups"}, {"frequency_cm-1": 688, "symmetry": "A′ (⊥ b)", "relative_intensity": 3, "raman_active": true, "kinetic_energy": "B 70%, O 29%", "motion": "bends B₂O₅ groups"}, {"frequency_cm-1": 711, "symmetry": "A″ (∥ b)", "relative_intensity": 1, "raman_active": true, "kinetic_energy": "O 90%", "motion": "bends B₂O₅ groups"}, {"frequency_cm-1": 718, "symmetry": "A′ (⊥ b)", "relative_intensity": 2, "raman_active": true, "kinetic_energy": "O 82%, B 17%", "motion": "bends B₂O₅ groups"}, {"frequency_cm-1": 720, "symmetry": "A″ (∥ b)", "relative_intensity": 0, "raman_active": true, "kinetic_energy": "B 72%, O 28%", "motion": "bends B₂O₅ groups"}, {"frequency_cm-1": 756, "symmetry": "A″ (∥ b)", "relative_intensity": 0, "raman_active": true, "kinetic_energy": "O 91%", "motion": "stretches Sb–O"}, {"frequency_cm-1": 760, "symmetry": "A′ (⊥ b)", "relative_intensity": 23, "raman_active": true, "kinetic_energy": "O 94%", "motion": "stretches Sb–O"}, {"frequency_cm-1": 893, "symmetry": "A″ (∥ b)", "relative_intensity": 0, "raman_active": true, "kinetic_energy": "O 83%, B 15%", "motion": "stretches B–O symmetrically"}, {"frequency_cm-1": 898, "symmetry": "A′ (⊥ b)", "relative_intensity": 0, "raman_active": true, "kinetic_energy": "O 83%, B 17%", "motion": "stretches B–O symmetrically"}, {"frequency_cm-1": 1053, "symmetry": "A″ (∥ b)", "relative_intensity": 6, "raman_active": true, "kinetic_energy": "O 95%", "motion": "stretches B–O symmetrically"}, {"frequency_cm-1": 1060, "symmetry": "A′ (⊥ b)", "relative_intensity": 0, "raman_active": true, "kinetic_energy": "O 97%", "motion": "stretches B–O"}, {"frequency_cm-1": 1217, "symmetry": "A″ (∥ b)", "relative_intensity": 77, "raman_active": true, "kinetic_energy": "B 58%, O 42%", "motion": "stretches B–O"}, {"frequency_cm-1": 1232, "symmetry": "A′ (⊥ b)", "relative_intensity": 3, "raman_active": true, "kinetic_energy": "B 59%, O 41%", "motion": "stretches B–O"}, {"frequency_cm-1": 1277, "symmetry": "A′ (⊥ b)", "relative_intensity": 16, "raman_active": true, "kinetic_energy": "B 73%, O 27%", "motion": "stretches B–O antisymmetrically"}, {"frequency_cm-1": 1318, "symmetry": "A″ (∥ b)", "relative_intensity": 20, "raman_active": true, "kinetic_energy": "B 71%, O 29%", "motion": "stretches B–O"}, {"frequency_cm-1": 1343, "symmetry": "A″ (∥ b)", "relative_intensity": 23, "raman_active": true, "kinetic_energy": "B 71%, O 29%", "motion": "stretches B–O"}, {"frequency_cm-1": 1349, "symmetry": "A′ (⊥ b)", "relative_intensity": 100, "raman_active": true, "kinetic_energy": "B 74%, O 26%", "motion": "stretches B–O"}, {"frequency_cm-1": 1383, "symmetry": "A′ (⊥ b)", "relative_intensity": 14, "raman_active": true, "kinetic_energy": "B 71%, O 29%", "motion": "stretches B–O"}, {"frequency_cm-1": 1407, "symmetry": "A″ (∥ b)", "relative_intensity": 0, "raman_active": true, "kinetic_energy": "B 69%, O 30%", "motion": "stretches B–O antisymmetrically"}]}, "ground_state": {"method": "r²SCAN", "program": "dft", "energy_above_hull_meV_per_atom": 0, "magnetic_order": "none"}, "notes_on_the_results": {"notes": ["The Born charges, as means over directions and each element's atoms, are 1.28 for Rb, 4.97 for Sb, 2.24 for B and −1.79 for O. A line's dipole needn't follow from the mean Born charges, since their principal values run from 0.67 to 3.54 for B and from −3.48 to −0.61 for O.", "The remaining notes are on the crystal's structure and ground state.", "Learned potentials relaxed some other structures of this formula and put them higher, and DFT didn't calculate them, so one may still be lower."]}, "run_times": {"this_property": ["r²SCAN DFPT Γ-point phonons, permittivity and Born charges with their ground state (20 atoms, 45 k-points, further k-points of its own for the field's response): 55 s on 16 vCPUs (AMD EPYC)."]}}